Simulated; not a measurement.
{"formula": "CaRuSb", "space_group": "P4/nmm", "property": "optical response and colour of a metal", "method": {"name": "r²SCAN", "program": "dft", "known_error": "In our tests on 21 metals, its reflectance near 633 nm missed the measured one by 4 percentage points in the median, but by 19 to 28 in copper, TiN and AuAl₂, and in an earlier test by 38 in VN."}, "notes": ["The spectrum is that of independent particles, without local fields or spin–orbit coupling. The free electrons' damping isn't calculated, but taken as 0.1 eV. The transitions between bands are smeared by 0.1 eV, and their lifetimes, which would smooth peaks and dips, are left out.", "A reflectance is a flat surface's at normal incidence, and the colour is that of its mirror reflection in daylight. They and ε are means over polarisations. The film is free-standing and has that mean ε, and the sunlight is AM1.5G. The sphere is far smaller than the wavelength, and a value for a range is a mean over photon energy. The dip is the lowest clear local minimum from 390 to 750 nm, and its place is only rough.", "The lowest plasmon is taken as the first energy at which ε₁ rises through zero with an ε₂ under 2, or under 5 if that zero is sharp. The strongest peak of energy loss can lie far higher."], "values": {"unscreened_plasma_energy_of_free_electrons_eV": 2.89, "least_unscreened_plasma_energy_over_polarisations_eV": 2.19, "polarisation_of_plasmon_and_onset": "across c", "lowest_plasmon_eV": 0.64, "interband_onset_eV": null, "width_of_clear_window_above_plasmon_eV": 0.0, "reflectance_percent": {"450 nm": 49, "550 nm": 41, "633 nm": 37, "650 nm": 39}, "permittivity_at_633_nm": {"ε1": 5.2, "ε2": 12}, "dip_in_reflectance": {"wavelength_nm": 620, "reflectance_percent": 37}, "interband_ε2": {"0.5 eV": 7.0, "0.75 eV": 4.3, "1 eV": 18, "1.25 eV": 21, "1.5 eV": 16, "2 eV": 12, "3 eV": 4.9, "5 eV": 8.4}, "colour_CIELAB": {"L*": 70, "a*": -2, "b*": -7, "C*": 8}, "sunlight_absorbed_by_an_opaque_piece_percent": 55, "daylight_through_a_10_nm_film_percent": 29, "width_of_hyperbolic_range_eV": 0.0, "absorption_of_a_small_sphere_in_water_um2_per_um3": {"400 to 700 nm": 17, "700 to 1350 nm": 7.2}, "mean_interband_ε2_from_800_to_2500_nm": 14}, "structure": {"origin_choice": 2, "cell": {"a": 4.461, "c": 6.915}, "sites": [["Ca", "2c", 0.25, 0.25, 0.3071], ["Ru", "2a", 0.75, 0.25, 0], ["Sb", "2c", 0.25, 0.25, 0.7929]], "relaxed_in": "r²SCAN", "starting_structure": "a calculated one from the Alexandria database"}, "ground_state": {"method": "r²SCAN", "program": "dft", "energy_above_hull_meV_per_atom": 113, "magnetic_order": "none"}, "notes_on_the_results": {"notes": ["The free electrons' plasma energy is 2.89 eV (3.2 across c and 2.2 along c). The plasmon is given for light polarised across c, where the crystal conducts best. With the transitions between bands, the lowest plasmon lies at 0.64 eV, where that polarisation's ε₁ rises through zero and ε₂, with the free electrons' part, is 4.7. With such a loss a zero counts only if its width is under a fifth of its energy, and this one's width is 0.09 eV, which depends on the assumed damping. By axis, the lowest plasmons are: 0.64 eV across c and none under 8 eV (a zero at 0.69 eV is too damped) along c.", "Up to 8 eV, the mean ε₂ of the transitions between bands has local peaks of 24 at 1.2 eV, 18 at 2.4 eV, 9.6 at 4.6 eV and 6.9 at 7.3 eV. For light polarised across c, the ε₂ of the transitions between bands is already over 1 at 0.3 eV, the lowest energy that is looked at, so no onset is given. It stays under 1 from the plasmon up to 0.64 eV, which is a clear window of 0.00 eV, less than the transitions are smeared by.", "At 633 nm, by axis, ε is 7.1 + 15i across c and 1.3 + 4.3i along c. Depending on the polarisation, it reflects 44% across c and 24% along c, a contrast of 21 points by the unrounded values.", "Between 0.5 and 5 eV, a small sphere of it in water absorbs with its most prominent peak at 3.19 eV, where its cross-section for each volume is 42 μm² per μm³ and ε is −2.0 + 5.2i for the polarisation that absorbs most. By 5 eV that cross-section has risen further, to 56. The sphere's plasmon needs ε₁ near −3.5 and a small ε₂.", "From 4.93 eV to 5.92 eV, ε₁ is negative for one polarisation and positive for another, and that is the widest of several such stretches. But to count as hyperbolic it has to be larger in size than ε₂ in both, and no such range is 0.05 eV wide. Within that stretch it comes nearest at 5.72 eV, where ε is 1.4 + 5.4i across c and −1.0 + 6.7i along c."]}, "run_times": {"this_property": ["r²SCAN single point with independent-particle optics (6 atoms, 490 k-points, 245-point k-mesh for the optics, 102 bands, k·p interpolation between the k-points): 34 s on 4 vCPUs (AMD EPYC)."]}}